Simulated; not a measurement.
{"formula": "TmAlGe", "space_group": "Cmcm", "property": "plasma frequency and Fermi velocity", "method": {"name": "r²SCAN", "program": "Our DFT code and BoltzTraP2 26.3.1", "known_error": "In our tests on 28 metals, its plasma frequencies missed the measured ones by 13% in the median and were mostly too high, most of all in the magnets Fe and FeSn, at 1.7 and 2.6 times the measured."}, "notes": ["BoltzTraP2 interpolated the bands from 2100 irreducible k-points. The sums over the Fermi surface are at 300 K, without spin–orbit coupling. The plasma frequency is Drude's, unscreened. All electrons are taken to have one mean free path λ, which isn't calculated. Correlations that make electrons heavier are left out.", "The remaining notes are on the crystal's structure and ground state.", "Tm is calculated as trivalent, with its 4f electrons held in the core, so their moment and levels are left out. Its PAW file is pslibrary's, regenerated with an added f projector that was set by agreement with VASP."], "values": {"plasma_frequency_eV": 4.3, "rms_fermi_velocity_1e5_m_per_s": 7.42, "resistivity_times_mean_free_path_1e-16_ohm_m2": 20.8, "lowest_plasma_frequency_eV": 3.54, "highest_plasma_frequency_eV": 4.93, "resistivity_times_mean_free_path_along_best_axis_1e-16_ohm_m2": 15.0, "resistivity_times_mean_free_path_along_worst_axis_1e-16_ohm_m2": 28.8}, "structure": {"cell": {"a": 4.004, "b": 10.286, "c": 5.67}, "sites": [["Tm", "4c", 0, 0.3108, 0.25], ["Al", "4a", 0, 0, 0], ["Ge", "4c", 0, 0.6081, 0.25]], "relaxed_in": "r²SCAN", "starting_structure": "a calculated one from the Materials Project"}, "ground_state": {"method": "r²SCAN", "program": "our DFT code", "energy_above_hull_meV_per_atom": 0, "magnetic_order_without_4f_moments": "none"}, "notes_on_the_results": {"notes": ["The plasma frequency is 4.93 eV along a, 4.33 along c and 3.54 along b, with a root mean square of 4.30. On their own k-mesh, these sums have 0.25 states per eV and atom at the Fermi level.", "The resistivity times λ is 15.0 × 10⁻¹⁶ Ω m² along a, 23.3 along c and 28.8 along b, with a harmonic mean of 20.8."]}, "run_times": {"this_property": ["Our DFT code, r²SCAN single point with band energies (6 atoms, 384 k-points, bands at 120 k-points): 19 s on 4 vCPUs (AMD EPYC).", "Our DFT code, r²SCAN single point with band energies, 6 runs (6 atoms, 384 k-points): from 7 s (bands at 320 k-points) to 19 s (bands at 2,100 k-points) on 16 vCPUs (AMD EPYC), summing to 66 s.", "BoltzTraP2, band interpolation and Boltzmann transport, 4 runs (6 atoms, 4 bands): from 9 s (770 irreducible k-points) to 31 s (2,100 irreducible k-points) on 4 vCPUs (AMD EPYC), summing to 61 s.", "Together these used 23 vCPU-minutes."]}}